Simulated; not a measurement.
{"formula": "MgNbRu2", "space_group": "P4/mmm", "property": "orbital make-up of the electronic states", "method": {"name": "r²SCAN, with Löwdin's projections of the states", "program": "our DFT code", "known_error": "In our tests on 61 crystals, our DFT code and VASP agreed within 0.05 eV on a centre and 1 point on a share nine times in ten, but another choice of orbitals often changes a share by 10 to 60% of itself, and typically moves a centre by 0.1 eV, or by 0.3 for an early metal's d and 0.7 for a metal's p."}, "notes": ["Our DFT code projects the states on free atoms' orbitals, made orthogonal by Löwdin's method, and our own script averages over energy, so counts and shares are approximate.", "A shell's centre is the mean energy of the middle 80% of its filled states, over all its element's atoms, and its marks are the means around their 10% and 90% points. Its count includes its share of the bonds, so a formally empty shell has one too.", "Energies are from the Fermi level, and states are counted down to −12 eV, or −17 for Nb 4d. A shell may have gaps between its marks, so its centre is a mean and needn't be a level. Weight in a distant band can pull a mark far out, and the centre too.", "Densities of states are of both spins, and are converged to about 5%, except beside narrow peaks and in dips. Those at the Fermi level are averaged over about 0.1 eV, so beside a steep edge they take in its tail.", "The rest of the states lies in shells that aren't named, such as most elements' outer s, or in no orbital, as between the atoms. Most metals' empty p shells aren't projected on, so their neighbours' counts and shares take in part of that weight."], "structure": {"cell": {"a": 4.376, "c": 3.151}, "sites": [["Mg", "1a", 0, 0, 0], ["Nb", "1c", 0.5, 0.5, 0], ["Ru", "2e", 0, 0.5, 0.5]], "relaxed_in": "r²SCAN", "starting_structure": "a calculated one from the Open Quantum Materials Database"}, "values": {"filled_shells": {"Nb 4d": {"electrons_per_atom": 4.1, "centre_eV": -2.88, "lower_mark_eV": -4.4, "upper_mark_eV": -0.9}, "Ru 4d": {"electrons_per_atom": 7.6, "centre_eV": -2.16, "lower_mark_eV": -4.0, "upper_mark_eV": -0.6}}, "states_at_the_fermi_level_per_eV_per_atom": 0.55, "mean_states_per_eV_per_atom_in_ranges_from_the_fermi_level": {"−1.5 to 0 eV": 1.14, "−0.3 to 0 eV": 0.74, "0 to 0.3 eV": 0.41, "0 to 1.5 eV": 0.35}, "shares_at_the_fermi_level_percent": {"Ru 4d": 65, "Nb 4d": 16, "the rest": 20}, "states_at_the_fermi_level_per_eV_per_atom_of_its_element": {"Nb 4d": 0.35, "Ru 4d": 0.71}}, "ground_state": {"method": "r²SCAN", "program": "our DFT code", "energy_above_hull_meV_per_atom": 54, "magnetic_order": "none"}, "notes_on_the_results": {"notes": ["Within 1.5 eV of the Fermi level the density of states, per eV and atom and averaged over about 0.1 eV, is highest (1.59) at −0.75 eV. Within 1.5 eV of the Fermi level it is lowest (0.21) at +0.55 eV.", "The remaining notes are on the crystal's structure and ground state.", "The crystal lies 54 meV per atom above another structure of this formula, one from OQMD in space group P4/mmm too but with its atoms arranged differently."]}, "run_times": {"this_property": ["Our DFT code, r²SCAN single point with density of states (4 atoms, 704 k-points, 4,725-point k-mesh for the density of states): 17 s on 4 vCPUs (Intel Xeon)."]}}